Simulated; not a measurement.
{"formula": "C11H13Br2N3Ni", "space_group": "P-1", "property": "magnetic ground state among collinear orders", "method": {"name": "r²SCAN+rVV10", "program": "dft", "known_error": "On insulators without a U in our tests, it told rightly whether a magnet has a net moment or is an antiferromagnet in 124 of 135, missed measured ordered moments by 0.4 μB on average, and gave an order to 9 of 22 that really have none. Its competing phases and elements may have used any of our builds. Put on one zero, their energies agreed within 0.13 meV per atom in nine of ten, but about one magnetic run in fifty ended in another state."}, "notes": ["The moments are spins alone, and a site's is that within a sphere whose radius is about 0.4 of its atom's shortest bond.", "A label such as N2 counts that element's sites, in the structure's order.", "Without a U, the gap in r²SCAN+rVV10 of a compound with moments on an open d shell can be several times too narrow."], "caution": "Some of these results are doubtful; see the notes after them.", "structure": {"cell": {"a": 7.368, "b": 8.63, "c": 10.758, "alpha": 72.03, "beta": 73.13, "gamma": 84.02}, "sites": [["N", "2i", 0.0365, 0.4289, 0.2003], ["N", "2i", 0.0657, 0.2675, 0.2097], ["N", "2i", 0.3304, 0.7301, 0.6565], ["H", "2i", 0.0408, 0.7624, 0.046], ["H", "2i", 0.0714, 0.5684, 0.5992], ["H", "2i", 0.1038, 0.3859, 0.724], ["H", "2i", 0.1786, 0.0181, 0.1015], ["H", "2i", 0.2046, 0.7365, 0.1416], ["H", "2i", 0.1968, 0.2685, 0.411], ["H", "2i", 0.2846, 0.7487, 0.9669], ["H", "2i", 0.2433, 0.5698, 0.3668], ["H", "2i", 0.3682, 0.1266, 0.9703], ["H", "2i", 0.3977, 0.4486, 0.9396], ["H", "2i", 0.3899, 0.0462, 0.1382], ["H", "2i", 0.4289, 0.3332, 0.6874], ["H", "2i", 0.4801, 0.0892, 0.3845], ["Ni", "2i", 0.1109, 0.8963, 0.648], ["C", "2i", 0.1073, 0.5184, 0.6963], ["C", "2i", 0.1653, 0.5221, 0.0929], ["C", "2i", 0.1738, 0.7013, 0.0604], ["C", "2i", 0.2141, 0.2589, 0.1044], ["C", "2i", 0.2799, 0.4159, 0.0293], ["C", "2i", 0.2917, 0.1034, 0.0773], ["C", "2i", 0.3046, 0.5714, 0.6764], ["C", "2i", 0.3358, 0.32, 0.3832], ["C", "2i", 0.362, 0.4842, 0.3601], ["C", "2i", 0.4553, 0.4605, 0.6705], ["C", "2i", 0.4933, 0.2175, 0.3716], ["Br", "2i", 0.1467, 0.8838, 0.4128], ["Br", "2i", 0.22, 0.0589, 0.7577]], "relaxed_in": "r²SCAN+rVV10", "starting_structure": "a measured one from the Crystallography Open Database"}, "values": {"magnetic_order": "antiferromagnetic", "kind_of_order_is_decided_in_this_method": true, "net_moment_μB_per_formula_unit": 0.0, "site_moments_μB": {"N2": [0.04, -0.04], "N3": [0.05, -0.05], "Ni": [1.53, -1.53], "Br2": [0.06, -0.06]}, "list_of_orders": [{"order": "the ground state's order (spins opposed in all of the Ni–Ni pairs at 3.85 Å, none at 5.85 Å, none at 7.99 Å and all at 8.36 Å)", "energy_meV_per_magnetic_atom": -2.7}, {"order": "spins opposed in all of the Ni–Ni pairs at 3.85 Å, none at 5.85 Å, all at 7.99 Å and none at 8.36 Å", "energy_meV_per_magnetic_atom": -2.7}, {"order": "spins opposed in all of the Ni–Ni pairs at 3.85 Å, all at 5.85 Å, none at 7.99 Å and all at 8.36 Å", "energy_meV_per_magnetic_atom": -2.7}, {"order": "spins opposed in all of the Ni–Ni pairs at 3.85 Å, all at 5.85 Å, all at 7.99 Å and none at 8.36 Å", "energy_meV_per_magnetic_atom": -2.6}, {"order": "parallel spins", "energy_meV_per_magnetic_atom": 0}]}, "ground_state": {"method": "r²SCAN+rVV10", "program": "dft", "energy_above_hull_meV_per_atom": 192}, "notes_on_the_results": {"notes": ["By their coarse meshes of k-points, the list's energies can be several meV off.", "Some of its opposed spins lie within one molecule or ion, so they may only be paired there, with no long-range order.", "Spins are opposed in all of the Ni–Ni pairs at 3.86 Å. The spins form (111) layers 1.8 to 4.0 Å apart, two up and two down.", "This is the lowest state found from 17 collinear starts. The list's distances and energies, per Ni, are from rougher runs with fewer k-points, on the structure relaxed from parallel spins. With the two compared states relaxed and with the full k-points, this state lies 2.9 meV per Ni below parallel spins. The list leaves out further states, from −2.6 up."]}}